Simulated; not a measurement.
{"formula": "Ti5CSb3", "space_group": "P6_3/mcm", "property": "plasma frequency and Fermi velocity", "method": {"name": "r²SCAN", "program": "The DFT code and BoltzTraP2 26.3.1", "known_error": "In our tests on 28 metals, its plasma frequencies missed the measured ones by 13% in the median and were mostly too high, most of all in the magnets Fe and FeSn, at 1.7 and 2.6 times the measured."}, "notes": ["BoltzTraP2 interpolated the bands from 429 irreducible k-points. The sums over the Fermi surface are at 300 K, without spin–orbit coupling. The plasma frequency is Drude's, unscreened. All electrons are taken to have one mean free path λ, which isn't calculated. Correlations that make electrons heavier are left out."], "structure": {"cell": {"a": 7.97, "c": 5.507}, "sites": [["Ti", "4d", "1/3", "2/3", 0], ["Ti", "6g", 0.2116, 0, 0.25], ["C", "2b", 0, 0, 0], ["Sb", "6g", 0.5968, 0, 0.25]], "relaxed_in": "r²SCAN", "starting_structure": "a calculated one from the Alexandria database"}, "values": {"plasma_frequency_eV": 1.98, "rms_fermi_velocity_1e5_m_per_s": 1.69, "resistivity_times_mean_free_path_1e-16_ohm_m2": 23.3, "lowest_plasma_frequency_eV": 1.78, "highest_plasma_frequency_eV": 2.32, "resistivity_times_mean_free_path_along_best_axis_1e-16_ohm_m2": 17.9, "resistivity_times_mean_free_path_along_worst_axis_1e-16_ohm_m2": 27.5}, "ground_state": {"method": "r²SCAN", "program": "dft", "energy_above_hull_meV_per_atom": 22, "magnetic_order": "none"}, "notes_on_the_results": {"notes": ["The plasma frequency is 1.78 eV in the ab plane and 2.32 along c, with a root mean square of 1.98. On their own k-mesh, these sums have 0.88 states per eV and atom at the Fermi level.", "The resistivity times λ is 27.5 × 10⁻¹⁶ Ω m² in the ab plane and 17.9 along c, with a harmonic mean of 23.3."]}, "run_times": {"this_property": ["r²SCAN single point with band energies, 7 runs (18 atoms, 175 k-points): from 7 s (bands at 35 k-points) to 49 s (bands at 320 k-points) on 16 vCPUs (AMD EPYC), summing to 3.1 min.", "BoltzTraP2, band interpolation and Boltzmann transport, 4 runs (18 atoms, 9 bands): from 3 s (35 irreducible k-points) to 5 s (429 irreducible k-points) on 4 vCPUs (AMD EPYC), summing to 14 s.", "Together these used 51 vCPU-minutes."]}}